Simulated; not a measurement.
{"formula": "C12H12BiBr3N2", "space_group": "P-1", "property": "orbital make-up of the electronic states", "method": {"name": "r²SCAN+rVV10, with Löwdin's projections of the states", "program": "our DFT code", "known_error": "In our tests on 61 crystals, our DFT code and VASP agreed within 0.05 eV on a centre and 1 point on a share nine times in ten, but another choice of orbitals often changes a share by 10 to 60% of itself, and typically moves a centre by 0.1 eV, or by 0.3 for an early metal's d and 0.7 for a metal's p."}, "notes": ["Our DFT code projects the states on free atoms' orbitals, made orthogonal by Löwdin's method, and our own script averages over energy, so counts and shares are approximate.", "A shell's centre is the mean energy of the middle 80% of its filled states, over all its element's atoms, and its marks are the means around their 10% and 90% points. Its count includes its share of the bonds, so a formally empty shell has one too.", "Energies are from the valence-band top, and states are counted down to −12 eV, or −17 for Bi 6s. A shell may have gaps between its marks, so its centre is a mean and needn't be a level. Weight in a distant band can pull a mark far out, and the centre too.", "The shares of the highest filled and the lowest empty state are means over any states that are degenerate with them. Those within 0.3 eV can differ, since a flatter band nearby can outweigh that state.", "The rest of the states lies in shells that aren't named, such as most elements' outer s, or in no orbital, as between the atoms.", "These states are calculated without spin–orbit coupling, which would split Bi 6p and Br 4p.", "The remaining notes are on the crystal's structure and ground state.", "Without spin–orbit coupling, the gap in r²SCAN+rVV10 of a compound of Pb, Bi or Po can be far wider than the real one, as it is in PbTe and Bi₂Te₃.", "With spin–orbit coupling a gap in r²SCAN+rVV10 is usually too narrow, so it needn't be nearer the real one than the gap without."], "caution": "Some of these results are doubtful; see the notes after them.", "values": {"filled_shells": {"N 2p": {"electrons_per_atom": 3.6, "centre_eV": -4.52, "lower_mark_eV": -10.1, "upper_mark_eV": -1.3}, "H 1s": {"electrons_per_atom": 0.7, "centre_eV": -5.59, "lower_mark_eV": -10.1, "upper_mark_eV": -2.7}, "C 2p": {"electrons_per_atom": 2.9, "centre_eV": -4.88, "lower_mark_eV": -9.6, "upper_mark_eV": -1.4}, "Bi 6s": {"electrons_per_atom": 2.0, "centre_eV": -9.02, "lower_mark_eV": -12.4, "upper_mark_eV": -1.6}, "Bi 6p": {"electrons_per_atom": 1.7, "centre_eV": -2.91, "lower_mark_eV": -4.8, "upper_mark_eV": -2.2}, "Br 4p": {"electrons_per_atom": 5.5, "centre_eV": -1.25, "lower_mark_eV": -2.9, "upper_mark_eV": -0.4}}, "shares_within_0.3_eV_of_the_valence_band_top_percent": {"Br 4p": 65, "Bi 6s": 12, "N 2p": 12, "C 2p": 5, "H 1s": 1, "Bi 6p": 1, "the rest": 4}, "shares_within_0.3_eV_of_the_conduction_band_bottom_percent": {"C 2p": 60, "N 2p": 19, "Bi 6p": 9, "Br 4p": 5, "H 1s": 2, "the rest": 5}, "shares_of_the_highest_filled_state_percent": {"Br 4p": 66, "Bi 6s": 12, "N 2p": 11, "C 2p": 6, "H 1s": 1, "Bi 6p": 1, "the rest": 3}, "shares_of_the_lowest_empty_state_percent": {"C 2p": 54, "N 2p": 16, "Bi 6p": 14, "Br 4p": 8, "H 1s": 3, "the rest": 5}}, "structure": {"cell": {"a": 8.874, "b": 9.494, "c": 10.401, "alpha": 69.46, "beta": 69.43, "gamma": 78.55}, "sites": [["N", "2i", 0.1137, 0.1395, 0.2051], ["N", "2i", 0.2567, 0.2337, 0.7401], ["H", "2i", 0.0208, 0.6746, 0.888], ["H", "2i", 0.1097, 0.4191, 0.6636], ["H", "2i", 0.1582, 0.5108, 0.0894], ["H", "2i", 0.2568, 0.9672, 0.3038], ["H", "2i", 0.2866, 0.5034, 0.367], ["H", "2i", 0.2942, 0.6061, 0.6233], ["H", "2i", 0.3835, 0.7652, 0.2214], ["H", "2i", 0.4135, 0.5539, 0.1022], ["H", "2i", 0.4173, 0.062, 0.8149], ["H", "2i", 0.4318, 0.348, 0.3986], ["H", "2i", 0.4485, 0.1361, 0.2862], ["H", "2i", 0.4425, 0.6021, 0.8661], ["C", "2i", 0.0857, 0.2886, 0.1478], ["C", "2i", 0.1857, 0.3907, 0.1353], ["C", "2i", 0.2226, 0.3828, 0.6891], ["C", "2i", 0.242, 0.088, 0.2531], ["C", "2i", 0.3208, 0.338, 0.1837], ["C", "2i", 0.3267, 0.4864, 0.6659], ["C", "2i", 0.3476, 0.1828, 0.2437], ["C", "2i", 0.3956, 0.1834, 0.7718], ["C", "2i", 0.4106, 0.4585, 0.3237], ["C", "2i", 0.4325, 0.4421, 0.1757], ["C", "2i", 0.4731, 0.4354, 0.6957], ["C", "2i", 0.5055, 0.2798, 0.7516], ["Bi", "2i", 0.0721, 0.046, 0.7658], ["Br", "2i", 0.029, 0.7432, 0.4505], ["Br", "2i", 0.1912, 0.83, 0.0123], ["Br", "2i", 0.3086, 0.9058, 0.5939]], "relaxed_in": "r²SCAN+rVV10", "starting_structure": "a measured one from the Crystallography Open Database"}, "ground_state": {"method": "r²SCAN+rVV10", "program": "our DFT code", "energy_above_hull_meV_per_atom": 172, "magnetic_order": "none"}, "notes_on_the_results": {"notes": ["What a shell has below the lowest energy that is counted, as in the 2s bands of N, O and F, is left out, so its count can be short. That limit may run through a band here, so the marks and centres of N 2p and H 1s may depend on it."]}, "run_times": {"this_property": ["Our DFT code, r²SCAN+rVV10 single point with density of states (60 atoms, 3×3×3 k-mesh, 294-point k-mesh for the density of states): 3.1 min on 16 vCPUs (AMD EPYC)."]}}